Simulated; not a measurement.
{"formula": "MgTe", "space_group": "P6_3/mmc", "property": "point defect", "of": {"defect": "Sb on Te's site"}, "method": {"name": "r²SCAN+rVV10 supercell at one k-point, searched from several starting structures in PBEsol, corrected for its size, and set against HSE06's band edges", "program": "VASP 6.6.1, with our DFT code for the band edges and the permittivity, our DFT code for the search for higher spins, and pydefect 0.10.1 for the correction", "known_error": "Twenty-four acceptors' levels were 0.26 eV from measured ones on average, and mostly too deep, and localised holes were up to 0.8 eV too deep; formation energies were 0.5 eV off for Schottky and Frenkel pairs, nearly all in halides, and a like calculation of neutral oxygen vacancies was 0.8 eV off."}, "notes": ["Charges from +3 to −1 were calculated, in a supercell of 48 atoms whose images lie 10.8 Å apart. There, at one mean-value k-point, away from Γ, VASP relaxed 15 defect structures with PBEsol, and then, with r²SCAN+rVV10, the best at each charge that the defect held. A relaxation stops, often at its first step in the second functional, once it is predicted to gain under 4 meV more in the first or 8 meV in the second, and that gain is counted. One that runs out of steps may have up to 50 meV left. The size correction (after Kumagai and Oba) uses a static permittivity of 16.5 to 19.9 by axis.", "The remaining notes are on the crystal's structure and ground state.", "The gap in r²SCAN+rVV10 is typically 20 to 30% too narrow, by our tests.", "With spin–orbit coupling a gap in r²SCAN+rVV10 is usually too narrow, so it needn't be nearer the real one than the gap without."], "caution": "Some of these results are doubtful; see the notes after them.", "values": {"host_band_gap_eV": 1.51, "stable_charges": null, "transition_levels": [{"charges": "+1/0", "above_valence_band_eV": null, "below_conduction_band_eV": null}, {"charges": "0/-1", "above_valence_band_eV": 0.54, "below_conduction_band_eV": 0.97, "kind": "hole localised at the defect"}], "formation_energy_with_fermi_level_at_valence_band_top_eV": {"+3": null, "+2": null, "+1": null, "0": 0.95, "-1": 1.5}, "formation_energy_with_fermi_level_in_mid_gap_eV": 0.74, "growth_for_these_energies": {"favours_the_defect": "most", "chemical_potentials_from_elements_at_0_K_eV": {"Sb": 0.0, "Te": -1.19}, "in_equilibrium_with": ["elemental Sb", "solid Mg₃Sb₂ from the Materials Project"]}, "unpaired_electrons": {"+1": null, "0": 1, "-1": 0}}, "structure": {"cell": {"a": 4.191, "c": 6.839}, "sites": [["Mg", "2a", 0, 0, 0], ["Te", "2c", "1/3", "2/3", 0.25]], "relaxed_in": "r²SCAN+rVV10", "starting_structure": "a calculated one from the Open Quantum Materials Database"}, "ground_state": {"method": "r²SCAN+rVV10", "program": "our DFT code", "energy_above_hull_meV_per_atom": 23, "magnetic_order": "none"}, "notes_on_the_results": {"notes": ["Aligned by the mean electrostatic potential, HSE06's valence-band top lies 0.25 eV below r²SCAN+rVV10's, and its conduction-band bottom 0.09 eV below r²SCAN+rVV10's, whose gap is 1.34 eV with the supercell's settings. These values leave out spin–orbit coupling, which narrows the ground state's gap by 0.25 eV. Unless it is said below, a deep level stays put while those edges move, so its depth changes by that edge's shift.", "The level (+1/0) isn't settled, since if the localised hole comes out too deep, it comes out too near the valence band. At the level (0/−1) the hole is localised on a single Sb (one with 6 Mg neighbours). Its energy is taken from the orbital that it empties, in the distorted cell with that orbital filled, since r²SCAN would spread it out, and moves with the valence-band top from r²SCAN to HSE06. In our tests holes that spread this far over their neighbours came out 0.2 to 0.3 eV too deep in a cell of the usual size.", "At a charge of −1, it has 6 Mg at 2.88 Å, where Te had 6 Mg at 2.96 Å. At a charge of +1, with two unpaired electrons and 40% of the atoms' spin on one Sb, it has 6 Mg at 2.93 to 3.17 Å, where Te had 6 Mg at 2.96 Å. At a charge of 0 the defect has the localised hole. 42% of its orbital is on one Sb, with 29% in all on four Te nearby. The Sb's 6 bonds to Mg, of 2.88 Å, lengthen by between 0.03 and 0.19 Å.", "At a charge of +3 it or the atoms near it can rearrange, but the best such structure that was found didn't come out stable: it has 3 Mg at 2.75 to 3.14 Å and 2 Te at 2.94 to 2.97 Å, where Te had 6 Mg at 2.96 Å (of which 3 Mg are now 3.43 to 4.11 Å away), and lies 1.2 Å off the site, and one Mg atom has moved 0.8 Å away from the defect's site.", "Where a closed shell's last filled and first empty orbitals lay close in energy and were at least partly localised, our DFT code relaxed it in r²SCAN+rVV10 both without spin and as a triplet. For the charge of +1, where they lay 0.72 eV apart, the triplet was then relaxed in VASP too, and there it lies 0.12 eV lower than the closed shell, and so takes its place. So the spin at +1 is unsure in r²SCAN+rVV10. No state with opposed spins and no net moment was sought.", "The following capture's numbers are only for information, and aren't settled, since the carrier is loosely trapped, and in GaN such a one's emission came out 0.8 eV too low. At a charge of 0 the defect can capture an electron from the conduction-band bottom, which frees 0.97 eV. The atoms then move, by 2.6 amu^½ Å in mass-weighted distance, and give 0.40 eV to phonons, so the emission peaks at 0.57 eV. Of that relaxation, 0.14 eV is the correction for the cell's size, mostly for the ions' polarisation beyond it. The motion and its forces are only those within the cell. By the forces that set off that motion, the phonons' mean energy is 26 meV, and so the Huang–Rhys factor is 15. That makes the band 0.24 eV wide at half its height in the cold, and 0.35 eV at 300 K. The two states' parabolas cross 0.20 eV up, which is the classical barrier to capture without light. Any error in HSE06's gap passes into these energies.", "With the Fermi level less than 0.01 eV below the conduction-band bottom its energy is below zero, so it would form until it had pushed the Fermi level back.", "The charge 0 came out stable by no more than this method's error, so it may not be stable at all. Each charge's spin was chosen in PBEsol, unless a triplet was run as above, and at a k-point that splits degenerate levels, so a higher one may be the true one. Only the nearest neighbours are listed, so longer bonds may be left out.", "With two or more holes, this defect may have a lower structure than the search found, since the atoms around it can then bond or move in more ways than were tried. So the values that this is likeliest to change aren't given, and the others are for the structures that were found.", "The remaining notes are on the crystal's structure and ground state.", "The crystal lies 23 meV per atom above another structure of this formula, a measured one (COD 1538744) in space group P6_3mc."]}, "run_times": {"this_property": ["Our DFT code, r²SCAN single point, 2 runs (4 atoms): 4 s (144 k-points) and 6 s (486 k-points) on 4 vCPUs (AMD EPYC).", "Our DFT code, r²SCAN single point with band energies, 3 runs (4 atoms): from 3 s (144 k-points, bands at 21 k-points) to 7 s (144 k-points, bands at 65 k-points) on 4 vCPUs (AMD EPYC), summing to 15 s.", "Our DFT code, HSE06 single point with band energies (4 atoms, 196 k-points, bands at 2 k-points): 23 s on 16 vCPUs (AMD EPYC).", "Our DFT code, r²SCAN DFPT Γ-point phonons, permittivity and Born charges with their ground state (4 atoms, 196 k-points, 600-point k-mesh for the density and further k-points of its own for the field's response): 49 s on 4 vCPUs (AMD EPYC).", "pydefect, finite-size charge corrections, 24 runs: 2 to 4 s each on 4 vCPUs, summing to 58 s.", "Our DFT code, r²SCAN+rVV10 relaxation of a supercell's atoms, to compare its spins, 2 runs (48 atoms, 1 k-point): 23 s (1 step) and 3.5 min (spin-polarised, 6 steps) on 4 vCPUs (Intel Xeon).", "Its runs, timed or not, include those on the perfect crystal, and any on an element, but not those behind its hull of competing phases."]}}